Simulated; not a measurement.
{"series": "Sharp joins with Hf-terminated Hf2Si(110)", "what_changes": "the other conductor, and with it the match of the lattices", "about": "These values are gathered from the members' own records, and the series may have further members that aren't given here. A pair of members is compared in the methods that have both. The methods disagree on it if two put it in opposite orders, each by more than any stated margin, and it's otherwise too close to tell if one is within that margin. Signs are counted likewise. A percentage is null where the mean size is within the margin. Agreement between methods doesn't show that they're right.", "quantities": [{"quantity": "the specific resistance at 300 K, in fΩ m²", "methods_and_checks": ["Landauer transmission at zero bias between perfect leads, by plane-wave DFT, with every method on one structure. The value is 1/G − (1/G₁ + 1/G₂)/2, where G₁ and G₂ are the ballistic conductances of the two leads alone. This method missed its lab check. On sharp joins of 27 pairs of elemental metals, the main method differed from the resistances measured in cold, mostly sputtered multilayers by a factor of 1.8 on average, with 16 too high, and several off by over threefold. A magnet counted by a quarter of the sum of its two spins' resistances. Without the 4 pairs that mix most in those samples the mean factor was 1.6. Where two pairs' measurements differ by over 75%, it ordered them rightly 83% of the time. Through a layer of h-BN it was many orders of magnitude under the one measurement, whose transferred sheet may not have been in clean contact. We found no usable measurement for a conducting liner, a residue or a compound's join."], "members": [{"member": "Cu(111)", "note": "13:3 cells of Cu:Hf2Si, with their closest rows 11° apart and strains of up to 0.9%. Other forms, in r²SCAN: 3.85 (0.01 J/m² higher).", "r²SCAN": 3.8, "PBEsol": 3.64, "LAK": 3.89, "PBEsol+SOC": 3.66}, {"member": "Mo(110)", "note": "10:3 cells of Mo:Hf2Si, with their closest rows 0° apart and strains of up to 1.0%.", "r²SCAN": 4.73, "PBEsol": 4.23, "LAK": 5.0, "PBEsol+SOC": 4.34}, {"member": "Ru(0001)", "note": "4:1 cells of Ru:Hf2Si, with their closest rows 27° apart and strains of up to 2.3%. The first layers of the lower Ru and the upper Hf2Si interlock, with mean heights under 0.5 Å apart, so that interface has one mixed layer.", "r²SCAN": 5.36, "PBEsol": 4.93, "LAK": 5.6, "PBEsol+SOC": 5.04}], "agreement": {"margin": 0.02, "all methods": {"on_each_member's_sign": {"agree": 3, "disagree": 0}, "on_each_pair's_order": {"agree": 3, "disagree": 0}}, "PBEsol against r²SCAN": {"on_each_member's_sign": {"agree": 3, "disagree": 0}, "on_each_pair's_order": {"agree": 3, "disagree": 0}, "mean_difference": -0.363, "mean_absolute_difference_as_percent_of_the_mean_size": 7.8, "mean_absolute_difference_in_changes_between_members_as_percent_of_their_mean_size": 21.8}, "LAK against r²SCAN": {"on_each_member's_sign": {"agree": 3, "disagree": 0}, "on_each_pair's_order": {"agree": 3, "disagree": 0}, "mean_difference": 0.2, "mean_absolute_difference_as_percent_of_the_mean_size": 4.3, "mean_absolute_difference_in_changes_between_members_as_percent_of_their_mean_size": 11.5}, "PBEsol+SOC against r²SCAN": {"on_each_member's_sign": {"agree": 3, "disagree": 0}, "on_each_pair's_order": {"agree": 3, "disagree": 0}, "mean_difference": -0.283, "mean_absolute_difference_as_percent_of_the_mean_size": 6.1, "mean_absolute_difference_in_changes_between_members_as_percent_of_their_mean_size": 16.0}}}, {"quantity": "the work of adhesion (the least, where several interfaces were parted), in J/m²", "methods_and_checks": ["Plane-wave DFT, at 0 K, with the other methods as single points. Works of adhesion missed our lab check, on 12 similar pairs, nearly all with Cu. Clean cells at 0 K differed from the measurements, most of which were made hot, by 99% of their size on average (10 too high)."], "members": [{"member": "Cu(111)", "note": "13:3 cells of Cu:Hf2Si, with their closest rows 11° apart and strains of up to 0.9%.", "r²SCAN": 3.11, "PBEsol": 3.28, "RPBE": 2.42}, {"member": "Mo(110)", "note": "10:3 cells of Mo:Hf2Si, with their closest rows 0° apart and strains of up to 1.0%.", "r²SCAN": 4.34, "PBEsol": 4.54, "RPBE": 3.77}, {"member": "Ru(0001)", "note": "4:1 cells of Ru:Hf2Si, with their closest rows 27° apart and strains of up to 2.3%. The first layers of the lower Ru and the upper Hf2Si interlock, with mean heights under 0.5 Å apart, so that interface has one mixed layer.", "r²SCAN": 4.44, "PBEsol": 4.54, "RPBE": 3.75}], "agreement": {"margin": 0.05, "all methods": {"on_each_member's_sign": {"agree": 3, "disagree": 0}, "on_each_pair's_order": {"agree": 2, "disagree": 0, "too_close_to_tell": 1}}, "PBEsol against r²SCAN": {"on_each_member's_sign": {"agree": 3, "disagree": 0}, "on_each_pair's_order": {"agree": 2, "disagree": 0, "too_close_to_tell": 1}, "mean_difference": 0.157, "mean_absolute_difference_as_percent_of_the_mean_size": 4.0, "mean_absolute_difference_in_changes_between_members_as_percent_of_their_mean_size": 7.5}, "RPBE against r²SCAN": {"on_each_member's_sign": {"agree": 3, "disagree": 0}, "on_each_pair's_order": {"agree": 2, "disagree": 0, "too_close_to_tell": 1}, "mean_difference": -0.65, "mean_absolute_difference_as_percent_of_the_mean_size": 16.4, "mean_absolute_difference_in_changes_between_members_as_percent_of_their_mean_size": 9.0}}}]}